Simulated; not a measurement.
{"formula": "Al2VO5", "space_group": "Cmcm", "property": "lattice thermal conductivity", "of": {"temperature_K": 300}, "method": {"name": "the phonons' Boltzmann equation with three-phonon, four-phonon and isotope scattering but none by spins, and wave-like tunnelling between branches, on forces from r²SCAN+U", "program": "The DFT code, phono3py 4.13 and FourPhonon 1.3, with our own scripts for the force constants", "known_error": "In our tests near 300 K, some in PBEsol, crystals that were too anharmonic for this method or had imaginary modes came out at 0.3 to 4 times the measured value."}, "notes": ["Those differ slightly, which adds to the error of any difference between the runs, and can by itself fail a check.", "The crystal is taken as perfectly ordered, and any mixing of its elements on one kind of site, as in a solid solution, would usually lower the conductivity, and greatly if their masses differ widely.", "An element's sites are numbered in the order in which the structure lists them.", "Wavevectors q are in the reciprocal axes of the conventional cell.", "The remaining notes are on the crystal's structure and ground state.", "r²SCAN+U can choose the wrong magnetic order, or give one to a crystal that really has none.", "A U can give moments to a compound with one d electron that really has none, as it does the metal SrVO₃, and VO₂, whose ions really pair."], "caution": "Some of these results are doubtful; see the notes after them.", "structure": {"cell": {"a": 3.546, "b": 9.329, "c": 9.71}, "sites": [["Al", "8f", 0, 0.1411, 0.0552], ["V", "4c", 0, 0.8209, 0.25], ["O", "4c", 0, 0.2468, 0.25], ["O", "8f", 0, 0.0451, 0.6158], ["O", "8f", 0, 0.3122, 0.569]], "relaxed_in": "r²SCAN+U (U = 1 eV on V)", "starting_structure": "a calculated one from the Alexandria database"}, "values": {"conductivity_W_per_m_K": null}, "ground_state": {"method": "r²SCAN+U", "program": "dft", "energy_above_hull_meV_per_atom": 41, "magnetic_order": "ferromagnetic", "kind_of_order_is_decided_in_this_method": false}, "notes_on_the_results": {"notes": ["The conductivity isn't settled, since at 300 K the calculated widths of its phonons are on average 8.4% of their frequencies, and we trust this perturbation theory only up to 8%. The fitted force constants give no imaginary phonon.", "The solution itself came to 4.32 W/(m K), as a mean over directions. That and the figures below may be far off, and count as no values. In our tests, crystals that were too anharmonic mostly came out at 0.4 to 0.9 times their measured conductivities, but CuI at 4 times. The force constants were fitted to the forces in 86 randomly displaced supercells, with Born charges found by perturbation theory with PBEsol+U, on the crystal as relaxed in that, with a U of 2.4 eV on V.", "By direction, the solution came to 3.67 W/(m K) along a, 5.21 along b and 4.08 along c.", "The forces are those of the ferromagnetic state that was calculated, at 0 K. Its spins or orbitals then have less symmetry than the crystal, so the fit averages the force constants over their domains, and misses the harmonic forces by 1.4%. Heat that the spins carry is left out, and so is their scattering of phonons. That scattering would lower the lattice's part, above all where the spins are disordered. In our test at 300 K, MnF₂, MnO and MnTe, and NiO and Fe₂O₃ with a U, came out at 0.7 to 1.4 times their measured conductivities, but Cr₂O₃ at 3.4 times.", "The heat capacity is 2.81 MJ/(m³ K). In displacements as large as classical thermal motion's, the cubic forces are 13% of the harmonic ones. The strongest bonds set that figure, which says little of a loosely held atom. Over all the modes, most of which carry little heat, the phonons' widths are on average 8.4% of their frequencies. Four-phonon collisions make 21% of the scattering of those that carry the heat.", "Half of the heat is carried by phonons below 98 cm⁻¹, and nine tenths below 489, in a spectrum that reaches 915. Half is carried by free paths of over 11 nm, in modes that hold 0.49% of the heat capacity. Half is carried by phonons that are faster than 4.5 km/s, and half by those that live longer than 2.1 ps. These medians follow whichever modes still carry the heat, so more scattering can raise them.", "By frequency, in steps of 100 cm⁻¹ from zero, the shares of the heat are 51, 16, 7, 9, 8 and 6%, with 4% above 600. By branch, counted from the lowest at each wavevector, the first 6 carry 21, 28, 11, 4, 1 and 2%, and the other 42 together 33%.", "These are the 8 modes with the largest shares of the heat on this mesh of 550 wavevectors, each with its number of equivalent wavevectors, its frequency, speed and lifetime, and their joint share: branch 1 at q = (0, 1/5, 0), ×2, 33 cm⁻¹, 4.5 km/s, 120 ps, 11.9%; branch 2 at q = (0, 0, 1/5), ×2, 38 cm⁻¹, 5.4 km/s, 56 ps, 7.5%; branch 2 at q = (0, 1/5, 1/5), ×4, 51 cm⁻¹, 5.1 km/s, 20 ps, 4.5%; branch 3 at q = (0, 1/5, 0), ×2, 69 cm⁻¹, 9.4 km/s, 9.0 ps, 3.9%; branch 1 at q = (0, 2/5, 0), ×2, 64 cm⁻¹, 4.1 km/s, 53 ps, 3.2%; branch 2 at q = (0, 1/5, 2/5), ×4, 81 cm⁻¹, 4.9 km/s, 14 ps, 2.2%; branch 2 at q = (1/11, 1/5, 0), ×4, 59 cm⁻¹, 5.1 km/s, 8.0 ps, 2.0%; branch 2 at q = (1/11, 1/5, 1/5), ×8, 70 cm⁻¹, 5.2 km/s, 3.3 ps, 1.5%. The modes nearest Γ also stand for the longer waves that the mesh misses, so their shares, and those of the lowest frequencies, depend on the mesh. The four-phonon rates are sampled at random, so the lifetime and share of a mode that is scattered mostly that way can be far off.", "It would be 45% higher without four-phonon scattering, the same with one isotope of each element, and the same by relaxation times. The rise without four-phonon scattering is more than those collisions' share suggests, partly since it rests on modes with little other scattering, which are sampled coarsely. Tunnelling between modes gives 24% of it, or 1.0 W/(m K), which is left out of the shares of the heat above. Our own correction for the longest sound waves, which phono3py's mesh samples poorly, gives 11% of the conductivity. In grains of 100 nm, whose walls scatter every phonon, it is 3.32 W/(m K), or 77% as much. Of the heat in those grains, tunnelling aside, half is carried below 178 cm⁻¹ and nine tenths below 531, and the lowest three branches carry 43%. With the bulk crystal's tunnelling, the conductivity within such a grain is 3.50 W/(m K) along a, 3.41 along b and 3.05 along c. Tunnelling isn't calculated again for the mean values without four-phonon scattering, with one isotope of each element and in grains, but is held at 1.0 W/(m K).", "By the fitted force constants, the lowest optical mode at Γ is 130 cm⁻¹, with 59% of its kinetic energy on O (29% on O3 and 17% on O2) and 41% on Al; and the lowest mode of the waves that double the cell, at q = (0, 0, 1/2), is 80 cm⁻¹, moving the atoms mostly along b, with 44% of its kinetic energy on O (17% on O3 and 14% on O2), 31% on V and 26% on Al.", "At 300 K its phonons are strongly damped. Heat then also shifts their frequencies, which is left out, and can change the value by a third or more.", "A separate calculation of its harmonic spectrum, by frozen waves, found no imaginary mode at its own wavevectors.", "The remaining notes are on the crystal's structure and ground state.", "The magnetic order is undecided, since the lowest states are too close to rank with confidence.", "The gap depends on the order: in r²SCAN+U and on the same k-points, another state, with opposed spins and no net moment, has a gap that is 0.11 eV wider."]}, "run_times": {"this_property": ["Drawing of randomly displaced supercells: 2 s on 4 vCPUs (AMD EPYC).", "r²SCAN+U single point, 86 runs (spin-polarised): from 28 s (48 atoms, 16 k-points) to 9.0 min (80 atoms, 30 k-points) on 16 vCPUs (AMD EPYC), summing to 2.4 h.", "r²SCAN+U single point, 4 runs (spin-polarised): from 11 min (64 atoms, 12 k-points) to 19 min (80 atoms, 10 k-points) on 16 vCPUs (AMD EPYC), summing to 59 min.", "PBEsol+U single point, 6 runs (16 atoms, spin-polarised): from 6 s (40 k-points, light settings) to 34 s (320 k-points) on 4 vCPUs (AMD EPYC), summing to 1.8 min.", "PBEsol+U search for the lowest filling of the orbitals, 2 runs (16 atoms, 24 k-points, spin-polarised, light settings): 8 to 36 s each on 4 vCPUs (AMD EPYC).", "PBEsol+U relaxation (16 atoms, 128 k-points, spin-polarised, 10 steps): 25 s on 16 vCPUs (AMD EPYC).", "PBEsol+U single point with band energies (16 atoms, 288 k-points, bands at 148 k-points, spin-polarised): 12 s on 16 vCPUs (AMD EPYC).", "PBEsol+U single point with band energies (16 atoms, 288 k-points, bands at 11 k-points, spin-polarised): 17 s on 4 vCPUs (AMD EPYC).", "PBEsol+U DFPT permittivity and Born charges with their ground state (16 atoms, 288 k-points, 1,152-point k-mesh for the field's response in a reduced basis, 1,536-point k-mesh for the sum of the electric susceptibility, spin-polarised): 5.9 min on 16 vCPUs (AMD EPYC).", "phono3py and FourPhonon, phonon Boltzmann transport with three-phonon scattering and randomly sampled four-phonon processes, after a fit of force constants to given forces (16 atoms, 550 three-phonon q-points): 3.6 min on 16 vCPUs (AMD EPYC).", "Together these used 57 vCPU-hours."]}}